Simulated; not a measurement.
{"formula": "ScAsO3", "space_group": "R3m", "property": "piezoelectric response", "method": {"name": "r²SCAN, from the Berry phases and stresses of strained cells, the Born charges and the vibrations at Γ, at 0 K", "program": "our DFT code", "known_error": "In our tests of r²SCAN on three crystals like wurtzite, d₃₃ was 2 to 20% from the measured one, and a soft crystal's coefficients, or those whose electrons' and atoms' parts largely cancel, can be much further off."}, "notes": ["The coefficients are the independent ones of one domain, in Voigt's notation, with x along a and y in the plane of a and b. e is for a held strain, and d for a free crystal. Both change sign in the inverted crystal.", "The remaining notes are on the crystal's structure and ground state.", "The gap in r²SCAN is typically 20 to 30% too narrow, by our tests."], "structure": {"cell": {"a": 5.748, "c": 7.619}, "sites": [["Sc", "3a", 0, 0, 0], ["As", "3a", 0, 0, 0.3626], ["O", "9b", 0.1857, 0.8143, 0.8915]], "relaxed_in": "r²SCAN", "starting_structure": "a calculated one, made by putting other elements into a structure from the Materials Project or the Crystallography Open Database and relaxing it with the learned potential PET-OMat"}, "values": {"largest_longitudinal_e_C_per_m2": 0.98, "largest_longitudinal_d_pC_per_N": 13.4, "largest_shear_d_pC_per_N": 27.6, "size_of_hydrostatic_d_pC_per_N": 4.3, "largest_longitudinal_g_mV_m_per_N": 138, "largest_thickness_coupling_k2_percent": 7.4, "largest_shear_thickness_coupling_k2_percent": 15.7, "largest_clamped_film_e31f_C_per_m2": 0.69, "largest_harvesting_figure_GPa": 5.3, "e_C_per_m2": {"e15": -0.64, "e22": 0.43, "e31": -0.48, "e33": -0.31}, "d_pC_per_N": {"d15": -26.1, "d22": 4.5, "d31": -1.3, "d33": -1.8}, "elastic_constants_GPa": {"C11": 189, "C12": 109, "C13": 57.1, "C33": 96.4, "C44": 23.8, "C14": 2.6}}, "ground_state": {"method": "r²SCAN", "program": "our DFT code", "energy_above_hull_meV_per_atom": 29, "magnetic_order": "none"}, "notes_on_the_results": {"notes": ["The longitudinal e is largest in size along (x, y, z) = (0.00, −0.85, 0.52), at −0.98 C/m². Of that, +0.51 comes from the electrons with the atoms held, and −1.49 from the atoms' shifts, to which the vibration at 314 cm⁻¹ (67% O and 33% Sc, by kinetic energy) gives −0.88.", "A plate's most nearly longitudinal thickness vibration has a coupling k² of up to 7.4%, with the plate's normal along (x, y, z) = (0.00, −0.70, 0.72). Along it, the static permittivity with the cell held is 8.7, and the stiffness against stretching is 125 GPa. A shear thickness vibration's k² is up to 15.7%, with the normal along (x, y, z) = (0.00, 1.00, 0.09). Its motion is along (x, y, z) = (0.00, −0.02, 1.00), with an e of 0.65 C/m² in size and a stiffness at zero field of 24.3 GPa. The static permittivity along that normal is 10.4.", "In a film that its substrate holds in the plane, the transverse coefficient e₃₁,f, which is the charge on its faces for a stretch in the plane, is up to 0.69 C/m² in size, with the film's normal along (x, y, z) = (0.66, 0.55, 0.52). With that normal, e₃₁,f is +0.69 C/m² for a stretch along (x, y, z) = (−0.05, −0.65, 0.76), against +0.57 for one across that. Of the +0.69, −0.57 comes from the electrons with the atoms held, and +1.26 from the atoms' shifts, to which the vibration at 314 cm⁻¹ (67% O and 33% Sc, by kinetic energy) gives +0.73. The harvesting figure e₃₁,f²/ε is up to 5.3 GPa, with the normal along (x, y, z) = (0.61, 0.55, 0.57), where the film's relative permittivity is 10.2.", "In size, the largest longitudinal d is 13.4 pC/N, along (x, y, z) = (0.00, −0.85, 0.53). The largest voltage coefficient g of a plate with electrodes on its faces, which is d over the free crystal's permittivity, both along its normal, is 138 mV m/N, along (x, y, z) = (0.00, −0.79, 0.62). The largest shear coefficient of any cut is 27.6 pC/N in size, with the field along a, and the shear in a plane that contains the field. The hydrostatic coefficient, which is the polarisation that an equal pressure on all sides gives, is 4.3 pC/N in size. For a field along the polar axis, in whichever sense gives the larger result, the least of the three principal strain coefficients is 1.3 pC/N, so the crystal swells in every direction.", "The remaining notes are on the crystal's structure and ground state.", "An estimate puts this formula's other structure higher. It rests on a stored DFT result in VASP's r²SCAN, shifted by a fit to the scale of our DFT code's r²SCAN. Only the shift depends on a structure that a learned potential relaxed."]}, "run_times": {"this_property": ["Our DFT code, r²SCAN DFPT Γ-point phonons, permittivity and Born charges with their ground state (5 atoms, 112 k-points, further k-points of its own for the field's response): 20 s on 4 vCPUs (AMD EPYC).", "Our DFT code, r²SCAN single point with Berry-phase polarisation, 5 runs (5 atoms, 6×6×6 k-mesh): 4 to 12 s each on 4 vCPUs, summing to 42 s.", "Together these used 4.1 vCPU-minutes."]}}